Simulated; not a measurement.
{"step": "SiI2OC(CH3)(CHC(CH3)(O))* → SiIOC(CH3)(CHC(CH3)(O))* + I*", "face": "MnP-type RhSi(011)", "about": "Part of a network of reactions for the thermal atomic layer deposition of RhSi on itself. The slab was cut from the crystal at rev-vdW-DF2's lattice (a = 5.570, b = 3.107, c = 6.393 Å), and is 7.0 Å thick, with its lowest 50% of atoms held and Si outermost. In rev-vdW-DF2 it had the lowest surface energy of 38 endings of 9 low-index faces that aren't polar, each in its smallest cell, at chemical potentials midway between those of the film's equilibria with its two neighbouring solids. In rev-vdW-DF2's tests of this slab with Cl, CO and an adatom, a finer k-mesh than the energies' moved an energy of adsorption by up to 0.02 eV (1.2%), and more held layers by 0.05 eV (3.8%), where the percentages are of those energies' mean size. The film is taken to be this form of the crystal, though it may grow in another, or be amorphous.", "method": "Plane-wave PAW DFT in our DFT code. rev-vdW-DF2 made the structures and vibrations, from starts that learned potentials proposed, and r²SCAN+rVV10, optB88-vdW and RPBE are single points on those structures. optB88-vdW is close kin to rev-vdW-DF2, so their agreement shows little, and RPBE has no dispersion, so it binds large fragments too weakly. A star marks what is adsorbed. Each fragment is alone in its cell on a clean face, where a film that grows is crowded and rough. Energies are electronic, with no zero-point energy unless they say so. The slab is Rh48Si48, with its lowest 48 atoms held, in a cell of 1.58 nm² by 25 Å, with a dipole correction. Its k-mesh is 2×2 shifted for structures and 2×2 shifted for energies, which are extrapolated from a Gaussian smearing of 0.2 eV. Each energy had a search for lower electronic states. rev-vdW-DF2's also tested for a magnet, and the other methods have spin only where it found one. Wavenumbers are with the slab held still, so by the reduced mass the stretch of a bond to one of its atoms is too low, by up to about half where that atom is much the lighter. Reactants and products are each at their lowest found, and apart, from runs that aren't among those timed here. Atoms count as bonded within 1.22 times the sum of their covalent radii plus 0.1 Å, and hollows of different stacking aren't told apart.", "search": "The learned potential PET-MAD began 18 scans and 40 guesses with the bonds half made, and refined the lowest, which it also tried at 24 other places. Another learned potential climbed from 32 copies of the lowest tops. DFT tried 4 of the lowest paths, and a lower one may exist. Moves between sites and conformers are taken to be faster than the step. One calculator jumped between all these structures, which is the likely cause of any warning on its trajectory's energy.", "known_errors": ["Against 15 barriers of small molecules on Ru, Rh, Ir and NiAl, derived from measurements (three are those of functionals that match molecular beams, one of them RPBE), the mean absolute error was 0.41 eV (46% of the mean size) in rev-vdW-DF2, 0.50 (55%) in r²SCAN+rVV10, 0.35 (39%) in optB88-vdW and 0.16 (18%) in RPBE. On average rev-vdW-DF2 put the 7 from the gas 0.56 eV (77%) too low, the 5 splittings on the surface 0.29 eV (31%) too low and the 3 recombinations 0.28 eV (22%) too high. In rev-vdW-DF2, 29 differences between them of over 0.2 eV (0.87 on average) were 58% off, and 86% had the right sign. So rev-vdW-DF2 missed our pass mark (0.2 eV and 25%, with differences under 50% off and 85% right in sign). RPBE met it. Trends between faces are barely tested. No measured case had a halogen, a precursor or a large ligand, or was on Mo or a silicide.", "A random 162 steps were searched again on PET-MAD alone, about three times as hard and from another seed. In rev-vdW-DF2 its top was over 0.1 eV lower (about 14% of a typical barrier) in 24, and that much higher in 11. Only 10 of the lower ones were converged saddles that lead to the products, and those were at most 0.5 eV lower.", "As a test of the program alone, VASP made r²SCAN+rVV10 single points on the same structures for 1099 steps of smaller fragments without spin. Its barriers differed from our DFT code's by a mean 0.004 eV (0.6% of their mean size), and by at most 0.03."], "outcome": "The top is a saddle that was converged on DFT's forces, with a negative curvature along its mode. DFT relaxations from its two sides gave the structures before and after it. Those could stop at 0.05 eV/Å, so either may be a shelf and no true minimum.", "top_above_the_reactants_eV": {"rev-vdW-DF2": 0.37, "r²SCAN+rVV10": 0.48, "optB88-vdW": 0.35, "RPBE": 0.26, "range": "0.22 eV, 60% of their mean size (0.13 eV without RPBE)"}, "reaction_energy_eV": {"rev-vdW-DF2": -0.51, "r²SCAN+rVV10": -0.47, "optB88-vdW": -0.52, "RPBE": -0.6, "range": "0.13 eV, 25% of their mean size (0.05 eV without RPBE)", "signs": "agree"}, "rates": {"about": "By transition-state theory, at kT/h over the highest in free energy of the top and the two sides, with no tunnelling, diffusion or count of equivalent paths. Where two fragments meet, a constant is per site, and is to be multiplied by both coverages. The adsorbate's atoms vibrate harmonically on a rigid slab, with imaginary modes and those under 50 cm⁻¹ raised to that, which understates the entropy of what is loosely bound.", "°C": [200, 300, 400], "forward": {"rev-vdW-DF2_zero_point_change_to_the_top_eV": -0.01, "rev-vdW-DF2_prefactor_over_the_top_at_300_°C_per_s": "1.8e+12", "log10_rate_constant_per_s": {"rev-vdW-DF2": [8.4, 9.1, 9.6], "r²SCAN+rVV10": [7.2, 8.1, 8.8], "optB88-vdW": [8.6, 9.3, 9.7], "RPBE": [9.6, 10.0, 10.4], "range": [2.4, 1.9, 1.6], "range_without_RPBE": [1.4, 1.2, 0.9]}}, "backward": {"rev-vdW-DF2_zero_point_change_to_the_top_eV": -0.01, "rev-vdW-DF2_prefactor_over_the_top_at_300_°C_per_s": "1.7e+12", "log10_rate_constant_per_s": {"rev-vdW-DF2": [3.0, 4.7, 5.8], "r²SCAN+rVV10": [2.2, 4.0, 5.2], "optB88-vdW": [3.1, 4.7, 5.9], "RPBE": [3.2, 4.8, 5.9], "range": [1.0, 0.8, 0.7], "range_without_RPBE": [0.9, 0.7, 0.7]}}}, "in_rev-vdW-DF2": {"apart": {"SiI2OC(CH3)(CHC(CH3)(O))*": "O to 1 Si; C to 1 Si; Si to 2 Rh; I to 2 Rh", "SiIOC(CH3)(CHC(CH3)(O))*": "O to 1 Si; C to 1 Si; Si to 2 Rh; I to 1 Rh", "I*": "I to 2 Rh and 1 Si"}, "along_the_path": {"before": {"eV_against_the_top_on_the_structures_mesh": -0.36, "parting_Si15–I16_Å": 2.5, "bonded": "O to 1 Si; C to 1 Si; Si to 2 Rh; I to 2 Rh"}, "top": {"eV_against_the_top_on_the_structures_mesh": 0.0, "parting_Si15–I16_Å": 3.15, "bonded": "O to 1 Si; C to 1 Si; Si to 3 Rh and 1 Si; I to 1 Rh and 1 Si; I to 2 Rh"}, "after": {"eV_against_the_top_on_the_structures_mesh": -0.1, "parting_Si15–I16_Å": 3.83, "bonded": "O to 1 Si; C to 1 Si; Si to 3 Rh and 2 Si; I to 1 Rh and 1 Si; I to 2 Rh"}}, "at_the_top": {"bonds_to_the_slab_Å": {"O6–Si(s)": [1.7], "C9–Si(s)": [2.0], "Si15–Rh(s)": [2.27, 2.46, 3.02], "Si15–Si(s)": [2.92], "I16–Rh(s)": [2.88], "I16–Si(s)": [2.98], "I17–Rh(s)": [2.8, 2.88]}, "own_bonds_Å": {"C1–C5": 1.49, "C5–O6": 1.39, "C5–C7": 1.36, "C7–C9": 1.5, "C9–C10": 1.52, "C9–O14": 1.47, "O14–Si15": 1.65, "Si15–I17": 2.79}, "bader_charge_e": -1.05, "bader_charges_e": {"C1": 0.03, "C5": 0.48, "O6": -1.34, "C7": -0.05, "C9": -0.11, "C10": 0.03, "O14": -1.3, "Si15": 1.57, "I16": -0.28, "I17": -0.2}, "work_function_eV": {"clean": 4.84, "with_it": 4.68}, "d_band_centre_of_the_bonded_atoms_when_clean_eV": -2.06, "largest_move_of_a_slab_atom_Å": 0.38, "wavenumbers_cm-1": "52i 31 58 61 72 89 97 110 123 144 162 181 212 229 234 253 299 318 350 373 415 484 505 623 651 710 798 857 867 928 1004 1009 1020 1069 1146 1153 1293 1351 1353 1407 1420 1424 1434 1593 2896 2934 2970 3003 3016 3030 3067", "structure_Å": "C1 0.00 0.00 2.86; H2 -0.61 -0.39 2.03; H3 0.06 -0.80 3.61; H4 -0.50 0.87 3.30; C5 1.37 0.34 2.38; O6 2.07 -0.76 1.89; C7 1.90 1.59 2.45; H8 1.23 2.36 2.83; C9 3.30 2.06 2.19; C10 3.67 3.21 3.12; H11 4.68 3.59 2.89; H12 2.96 4.04 2.99; H13 3.64 2.87 4.17; O14 4.24 0.96 2.44; Si15 5.11 0.37 1.16; I16 5.66 -2.43 2.50; I17 7.21 2.07 1.85; Si(s) 2.08 -0.81 0.20; Si(s) 3.40 2.57 0.26; Rh(s) 4.04 0.37 -0.85; Rh(s) 5.72 2.83 -0.50; Rh(s) 6.11 -1.44 -0.18; Si(s) 6.84 -3.79 0.12; Rh(s) 8.41 1.87 -0.67"}}, "run_times": ["a search for a fragment's poses with the learned potential PET-MAD (113 atoms): 1,347 s on 16 vCPUs (Intel Xeon).", "a search for a step's saddles with the learned potential PET-MAD (113 atoms): 1,191 s on 16 vCPUs (Intel Xeon).", "rev-vdW-DF2 search for a saddle and its ends in our DFT code, with the learned potential PET-MAD choosing the steps, 2 runs (113 atoms): 1,174 to 1,388 s each on 16 vCPUs (Intel Xeon).", "rev-vdW-DF2 relaxation of a slab in our DFT code (96 atoms): 34 s on 16 vCPUs (AMD EPYC).", "rev-vdW-DF2 single point on a slab in our DFT code, with a search for lower electronic states, 3 runs (96 to 113 atoms): 30 to 737 s each on 16 vCPUs (AMD EPYC, Intel Xeon).", "r²SCAN+rVV10 single point on a slab in our DFT code, with a search for lower electronic states, 2 runs (96 to 113 atoms): 138 to 489 s each on 16 vCPUs (AMD EPYC).", "optB88-vdW single point on a slab in our DFT code, with a search for lower electronic states, 2 runs (96 to 113 atoms): 26 to 64 s each on 16 vCPUs (AMD EPYC).", "RPBE single point on a slab in our DFT code, with a search for lower electronic states, 2 runs (96 to 113 atoms): 19 to 69 s each on 16 vCPUs (AMD EPYC, Intel Xeon).", "searches for saddles and their ends with a learned potential, and not DFT (113 atoms): 11 s on one shared H100.", "rev-vdW-DF2 force constants of an adsorbate by finite differences in our DFT code, 3 runs (113 atoms): 1,000 to 4,500 s each on 16 vCPUs (AMD EPYC, Intel Xeon)."]}